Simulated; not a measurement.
{"material": "amorphous Sn₆₉In₂₂Ga₉ oxide", "nominal_atomic_percent": {"Ga": 3.16, "In": 7.73, "O": 64.85, "Sn": 24.25}, "how_its_cells_were_made": "The learned potential PET-MAD-S 1.6 cooled 6 melts of about 99 atoms (starting temperature 3400 to 3800 K) at 75 to 83 K/ps, with its pressure corrected to DFT's, to 45% of their starting temperature, and then to 300 K in a few ps. VASP, in r²SCAN+rVV10 without spin, then relaxed each glass's atoms and volume at 0 K. Springs kept the hot anions from pairing. So fast a quench leaves more disorder than a real glass has, and the composition may really crystallise or unmix.", "cell": "Number 3 of 5. One cell's values scatter about the glass's.", "atoms_in_the_cell": {"Ga": 2, "In": 8, "O": 63, "Sn": 24}, "structure": {"method": "A learned potential's quench, last relaxed in r²SCAN+rVV10 by our DFT code.", "cubic_cell_side_angstrom": 10.727, "positions_angstrom": {"Ga": [[4.54, 10.39, 2.8], [6.64, 8.26, 3.85]], "In": [[0.82, 2.22, 5.1], [9.42, 6.45, 9.94], [2.65, 10.56, 5.44], [10.65, 3.87, 8.21], [6.81, 4.17, 8.99], [4.81, 5.47, 0.77], [4.84, 10.44, 8.73], [7.86, 0.47, 9.51]], "O": [[9.75, 3.03, 4.34], [6.49, 1.41, 5.06], [8.66, 2.38, 10.24], [2.41, 1.44, 3.97], [0.38, 2.11, 7.15], [0.63, 8.75, 3.38], [7.02, 3.49, 3.04], [0.21, 5.06, 9.86], [3.8, 1.54, 9.43], [6.17, 9.53, 2.54], [8.57, 3.8, 7.82], [0.35, 0.04, 1.31], [0.95, 2.41, 9.82], [3.75, 7.19, 1.57], [6.76, 4.04, 5.86], [2.17, 3.91, 7.97], [0.52, 0.11, 5.4], [3.02, 9.68, 9.34], [5.92, 3.29, 0.26], [1.44, 5.4, 1.82], [4.62, 4.65, 2.64], [10.68, 6.19, 3.85], [1.44, 10.59, 7.8], [7.83, 7.76, 10.0], [8.54, 8.32, 3.84], [3.81, 10.37, 1.11], [1.66, 4.02, 4.28], [3.39, 9.07, 6.77], [3.77, 9.42, 4.13], [9.15, 4.83, 2.05], [9.81, 7.43, 1.14], [5.38, 8.47, 10.26], [5.86, 0.98, 7.45], [6.72, 9.49, 8.14], [7.93, 5.0, 10.53], [3.34, 1.55, 6.57], [5.17, 6.86, 7.2], [4.45, 3.62, 4.9], [10.48, 5.1, 6.43], [8.64, 1.82, 1.95], [7.94, 5.78, 4.45], [7.0, 7.09, 2.07], [5.46, 6.82, 4.3], [5.53, 5.87, 9.53], [3.03, 2.82, 1.28], [2.96, 6.07, 6.53], [8.46, 9.96, 0.57], [6.18, 9.06, 5.45], [3.33, 4.73, 10.24], [2.63, 6.91, 4.26], [0.04, 8.2, 9.26], [4.9, 1.51, 2.61], [8.03, 6.4, 7.8], [9.19, 9.37, 6.56], [1.55, 8.37, 0.84], [8.42, 0.98, 7.49], [0.39, 3.03, 1.52], [5.03, 3.81, 7.92], [2.85, 7.11, 9.13], [0.82, 7.95, 6.36], [6.02, 0.42, 10.44], [8.66, 0.17, 4.58], [10.02, 0.12, 9.5]], "Sn": [[8.42, 5.13, 6.3], [0.09, 4.3, 3.02], [10.26, 1.55, 0.44], [6.0, 4.87, 4.14], [7.26, 10.51, 6.29], [10.06, 9.33, 4.71], [1.79, 8.5, 8.1], [8.89, 6.67, 2.78], [4.18, 7.67, 5.59], [6.93, 8.73, 0.82], [2.25, 1.88, 8.26], [1.23, 6.15, 5.54], [3.48, 2.98, 3.25], [7.82, 3.49, 1.11], [10.25, 0.18, 7.44], [8.06, 1.92, 3.86], [3.7, 5.4, 8.31], [4.59, 1.64, 0.55], [3.43, 8.55, 0.15], [1.64, 4.07, 0.24], [1.78, 7.31, 2.51], [10.44, 9.2, 0.29], [6.48, 7.5, 8.55], [5.25, 2.52, 6.36]]}}, "density": {"method": "The volume that VASP's r²SCAN+rVV10 gave after the learned potential's quench.", "known_error": "It was 4% from the measured density (root mean square) in 45 oxide glasses and dense films.", "g_per_cm3": 6.61}, "thermal_conductivity": {"method": "Calculated by the harmonic theory of Allen and Feldman, in r²SCAN+rVV10 without spin, by our plane-wave PAW DFT code. That relaxed the cell's atoms again at its volume, to 0.003 eV/Å, and found its force constants by perturbation theory, at 500 eV and Γ. They were interpolated to 4×4×4 wavevectors, with the long-ranged forces of the Born charges. A mode's diffusivity sums its couplings to the others by the heat flux, and we gave that sum's delta function a Gaussian's standard deviation of 1.1 meV, which is four spacings of the lower half of the modes. The modes have Bose–Einstein statistics, and the structure is frozen at every temperature. Anharmonicity, the long free paths of sound waves, any electrons' heat and a film's interfaces are left out.", "known_error": "It usually reads low, and it failed its check on films. For about 55 bulk oxide glasses at room temperature, it gave a median 0.8 of the measured value, and 0.65 to 1.1 for eight in ten. About a quarter of those were measured as diffusivities, which we multiplied by our own heat capacities. For 19 oxide and nitride films the median was 0.8 too, but that range was 0.5 to 1.6, and it predicted the changes between one laboratory's films no better than assuming none. In–Zn and In–Ga–Zn oxides read 0.45 to 0.75, and no oxide of Hf or Zr could be checked. Other temperatures are nearly unchecked, and the cold values can be much lower still, as Si₃N₄'s was at 100 K.", "at_300_k_w_per_m_k": 0.84, "along_x_y_and_z_at_300_k_w_per_m_k": [0.833, 0.784, 0.902], "by_temperature_w_per_m_k": {"100 K": 0.451, "150 K": 0.604, "200 K": 0.711, "250 K": 0.787, "300 K": 0.84, "400 K": 0.906, "500 K": 0.942, "600 K": 0.964}}, "dielectric_response": {"method": "Perturbation theory in r²SCAN+rVV10 by our DFT code, on a shifted 2×2×2 mesh, with the ions' part from the harmonic modes at Γ. One soft mode can dominate that part in a cell.", "known_error": "These weren't themselves checked against measurements. In 356 oxide cells both constants were a median 2% above those of a method in VASP, whose static constant erred by about 25% against measured oxides. That one was 1.6 to 1.8 times too high for five of nine films with much La or Zr, and only 0.4 to 0.6 of the four highest measured constants, those of Nb₂O₅, SrTa₂O₆, LaLuO₃ and a bismuth borate.", "electronic_dielectric_constant": 4.33, "static_dielectric_constant": 17.7, "mean_born_charges_e": {"Ga": 3.01, "In": 3.31, "O": -2.1, "Sn": 4.15}}, "notes_on_the_results": {"remarks": ["One melt gave no relaxation. The relaxation stalled."]}, "run_times": ["r²SCAN+rVV10 relaxation, perturbation theory with a field and Allen–Feldman sums in our DFT code (97 atoms): 656 s on 16 vCPUs (AMD EPYC)."]}